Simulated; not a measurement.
{"formula": "La3Se4", "space_group": "I-43d", "property": "relaxed structure and ground state", "method": {"name": "RPBE", "program": "dft", "in_general": "The crystal is relaxed with density functional theory in a plane-wave PAW code, using RPBE, a GGA functional, with spin. DFT starts from a learned potential's guess (PET-MAD or PET-OMat) where that lies near the starting structure, and from the starting structure too where the guess goes far. A few collinear magnetic orders are tried wherever a moment survives, and the relaxation keeps the starting symmetry unless such an order lowers it. All this is at 0 K, for perfectly ordered crystals, without zero-point energy, spin–orbit coupling, a Hubbard U or long-range dispersion forces."}, "structure": {"cell": {"a": 9.193}, "sites": [["La", "12a", 0.375, 0, 0.25], ["Se", "16c", 0.0743, 0.0743, 0.0743]], "relaxed_in": "RPBE", "starting_structure": "a measured one from the Crystallography Open Database", "before_relaxation": {"space_group": "I-43d", "cell": {"a": 9.06}, "sites": [["La", "12a", 0.375, 0, 0.25], ["Se", "16c", 0.075, 0.075, 0.075]]}}, "values": {"volume_Å3_per_atom": 27.74, "density_g_per_cm3": 6.26, "formation_energy_eV_per_atom": -1.927, "band_gap_eV": 0.0, "magnetic_order": "none"}, "measured": ["Measured at an unlisted temperature: a = 9.060 Å (Solid Compound of Transition Elements, Int. Conference Stuttgart 1979, page 114, 1973; COD 1537932). The relaxed volume is 4.5% larger. In the measured cell, the relaxed fractional coordinates put every atom within 0.02 Å of its measured place."], "notes_on_the_results": {"notes": ["Relaxed La₃Se₄: space group I-43d, 14 atoms in the primitive cell, 27.74 Å³ per atom, 6.26 g/cm³", "Neighbours: La has 8 Se (4 at 3.09 and 4 at 3.27 Å). Se has 6 La (3 at 3.09 and 3 at 3.27 Å).", "Formation energy: −1.927 eV per atom, from double hcp La (space group P6_3/mmc) and trigonal Se (space group P3_121).", "Magnetism: no moments. No lower state came from starting with parallel or opposed spins.", "Band gap (RPBE): none, so it is a metal. The density of states at the Fermi level, averaged over about 0.1 eV, is 1.09 per eV per atom."]}, "run_times": {"this_calculation": ["RPBE single point, 9 runs (14 atoms): from 8 s (5×5×5 k-mesh, light settings) to 57 s (5×5×5 k-mesh, spin-polarised, light settings) on 4 vCPUs, summing to 3.8 min.", "RPBE single point, 3 runs (spin-polarised, light settings): from 10 s (14 atoms, 5×5×5 k-mesh) to 2.6 min (28 atoms, 64 k-points) on 16 vCPUs, summing to 4.6 min.", "RPBE relaxation (14 atoms, 5×5×5 k-mesh, 5 steps): 34 s on 4 vCPUs (Intel Xeon).", "RPBE single point with band energies (14 atoms, 5×5×5 k-mesh, bands at 39 k-points): 43 s on 4 vCPUs (Intel Xeon).", "Together these used 94 vCPU-minutes."]}}